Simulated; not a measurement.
{"formula": "BaYAuTeSe2", "space_group": "Cmcm", "property": "surface energy and band edges", "of": {"face": "(1 3 0)", "termination": "Au, with Ba at 0.27 Å beneath it as cut"}, "method": {"name": "r²SCAN+rVV10 on a slab, with HSE06 for the band edges that are marked so", "program": "dft", "known_error": "In our tests on ten faces, ionisation energies were on average 0.4 eV off in HSE06 and 0.8 in r²SCAN, and up to 1.1 and 1.7 too low (MgO), and seven faces' affinities 0.3 and 0.4 eV off on average, and up to 0.9 and 1.2; the surface energy is untested."}, "notes": ["The cut breaks 3.7 Ba–Se (3.35 Å), 3.7 Y–Se (2.92 Å), 1.9 Au–Te (2.77 Å) and 1.9 Ba–Te (3.42 Å) bonds per nm², for the two new faces together.", "The slab is bare and stoichiometric. A learned potential (PET-OMat) chose its cut and starting positions, from which r²SCAN+rVV10 relaxed it, with its middle held. A reconstruction may have been missed.", "The values leave out spin–orbit coupling.", "The remaining notes are on the crystal's structure and ground state.", "Without spin–orbit coupling, a narrow gap in r²SCAN+rVV10 of a compound of Sb, Te, Hg or Tl can be too wide as well as too narrow."], "values": {"surface_energy_J_per_m2": 0.51, "ionisation_energy_eV": 3.86, "electron_affinity_eV": 2.7, "ionisation_energy_hse06_eV": 4.04, "electron_affinity_hse06_eV": 2.48, "gap_at_face_eV": 1.16, "tensile_surface_stress_averaged_over_directions_N_per_m": 0.6, "outer_atoms_move_out_from_slab_middle_A": {"Au": -0.47}}, "structure": {"cell": {"a": 4.258, "b": 14.599, "c": 11.135}, "sites": [["Ba", "4c", 0, 0.2262, 0.25], ["Y", "4a", 0, 0, 0], ["Au", "4c", 0, 0.5312, 0.25], ["Te", "4c", 0, 0.91, 0.25], ["Se", "8f", 0, 0.3692, 0.5547]], "relaxed_in": "r²SCAN+rVV10", "starting_structure": "a calculated one from the Open Quantum Materials Database", "slab": {"atoms": 72, "thickness_A": 19.2, "surface_cell": {"a": 9.7, "b": 11.14, "gamma": 90.0}}}, "ground_state": {"method": "r²SCAN+rVV10", "program": "dft", "energy_above_hull_meV_per_atom": 96, "magnetic_order": "none"}, "run_times": {"this_property": ["The learned potential PET-OMat, first guess at the structure, which DFT may not use (12 atoms): 10 s on 4 vCPUs (AMD EPYC).", "The learned potential PET-OMat, screening and relaxations of candidate slabs, 3 runs (at most 128 atoms): from 39 s (1 face) to 8.5 min (14 faces) on 16 vCPUs (AMD EPYC), summing to 10 min.", "r²SCAN+rVV10 relaxation in a fixed cell, 6 runs (cell with vacuum): from 35 s (24 atoms, 8 k-points, 5 steps) to 2.5 min (48 atoms, 12 k-points, 5 steps) on 16 vCPUs (Intel Xeon), summing to 7.5 min.", "r²SCAN+rVV10 single point, 8 runs: from 12 s (24 atoms, 21 k-points, cell with vacuum) to 2.7 min (72 atoms, 6 k-points, cell with vacuum) on 16 vCPUs, summing to 6.8 min.", "r²SCAN+rVV10 single point, 4 runs: from 25 s (12 atoms, 48 k-points) to 62 s (24 atoms, 8 k-points, cell with vacuum) on 4 vCPUs (Intel Xeon), summing to 2.9 min.", "r²SCAN+rVV10 single point with band energies, 3 runs (cell with vacuum): from 35 s (36 atoms, 21 k-points, bands at 21 k-points) to 3.0 min (48 atoms, 14 k-points, bands at 21 k-points) on 16 vCPUs, summing to 6.5 min.", "r²SCAN+rVV10 single point with band energies, 2 runs (12 atoms, bands at 1 k-point): 15 s (24 k-points) and 31 s (81 k-points) on 4 vCPUs (Intel Xeon).", "HSE06 single point with band energies, 2 runs (12 atoms, 81 k-points, bands at 1 k-point): 37 to 53 s each on 16 vCPUs.", "HSE06 single point, 3 runs (cell with vacuum): from 1.9 min (24 atoms, 8 k-points) to 6.2 min (48 atoms, 4 k-points) on 16 vCPUs (Intel Xeon), summing to 12 min.", "Together these used 12 vCPU-hours.", "These runs were for 3 cuts of its faces together."]}}